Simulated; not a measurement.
{"formula": "MnGa2S4", "space_group": "C2/c", "property": "altermagnetism and spin splitting", "method": {"name": "r²SCAN", "program": "dft", "known_error": "Its classing of a given order agreed with a second analysis for all 137 antiferromagnets in our tests, so it is as sure as the calculated order and structure."}, "notes": ["The remaining notes are on the crystal's structure and ground state.", "A real form can lie above another if it is made at high pressure or temperature. DFT can also misrank two forms, as r²SCAN puts rutile above anatase, and hcp Co above bcc.", "r²SCAN can choose the wrong magnetic order, or give one to a crystal that really has none."], "caution": "The crystal's structure or ground state is in some doubt; see the notes after the results.", "structure": {"cell": {"a": 12.857, "b": 22.582, "c": 6.398, "beta": 108.42}, "sites": [["Mn", "4e", 0, 0.0442, 0.25], ["Mn", "4e", 0, 0.2184, 0.25], ["Mn", "4e", 0, 0.8703, 0.25], ["Ga", "8f", 0.186, 0.2992, 0.8545], ["Ga", "8f", 0.2101, 0.3744, 0.3834], ["Ga", "8f", 0.2145, 0.4596, 0.8849], ["S", "8f", 0.106, 0.0441, 0.9803], ["S", "8f", 0.1077, 0.1325, 0.4813], ["S", "8f", 0.117, 0.3014, 0.4882], ["S", "8f", 0.1293, 0.3819, 1.0024], ["S", "8f", 0.1278, 0.2165, 0.9965], ["S", "8f", 0.138, 0.4592, 0.5021]], "relaxed_in": "r²SCAN", "starting_structure": "a measured one from the Crystallography Open Database"}, "values": {"is_altermagnet": false, "largest_spin_moment_within_a_sphere_μB": 4.36}, "ground_state": {"method": "r²SCAN", "program": "dft", "energy_above_hull_meV_per_atom": 14, "magnetic_order": "antiferromagnetic"}, "notes_on_the_results": {"notes": ["In the calculated order, spins are parallel out to 3.74 Å, and opposed in all of the Mn1–Mn1 pairs at 3.77 Å and in all of the Mn2–Mn3 pairs at 3.77 Å. An element's sites are numbered as they come in the structure. The real crystal's pattern can be another.", "It isn't an altermagnet, since a translation takes one spin's atoms to the other's, which makes the two spins' bands the same at every k-point. None of the orders that were searched is one.", "The remaining notes are on the crystal's structure and ground state.", "The crystal lies 14 meV per atom above another structure of this formula, one from the Materials Project in space group I-4.", "Without a U, the gap in r²SCAN of a compound with moments on an open d shell can be several times too narrow."]}}